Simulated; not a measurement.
{"formula": "K2Zn3SnP4", "space_group": "Cm", "property": "spin–orbit splittings at the band edges", "method": {"name": "r²SCAN with spin–orbit coupling", "program": "dft", "known_error": "In our tests on 11 semiconductors with no atom heavier than tellurium, r²SCAN's split-off energies were typically 5% under the measured ones (in Carrier and Wei, arXiv:cond-mat/0403409), while its gaps are usually too narrow, and its spin splittings have had only one test against measurement (Sakano et al., arXiv:1205.3005)."}, "notes": ["The bands, and so the gap, were made self-consistent with spin–orbit coupling, with no atom moved."], "caution": "Some of these results are doubtful; see the notes after them.", "values": {"r²SCAN_gap_without_the_coupling_eV": 0.46, "r²SCAN_gap_with_the_coupling_eV": 0.46, "valence_top_at": "Γ", "conduction_bottom_at": "Γ", "valence_spin_splitting_meV": 0, "valence_spin_splitting_coefficient_α_eV_Å": "under 0.05", "conduction_spin_splitting_meV": 0, "conduction_spin_splitting_coefficient_α_eV_Å": 0.12}, "structure": {"cell": {"a": 17.607, "b": 4.052, "c": 7.01, "beta": 113.31}, "sites": [["K", "2a", 0, 0, 0], ["K", "2a", 0.4927, 0, 0.5], ["Zn", "2a", 0.1599, 0, 0.82], ["Zn", "2a", 0.2923, 0, 0.6175], ["Zn", "2a", 0.6685, 0, 0.3533], ["Sn", "2a", 0.804, 0, 0.1464], ["P", "2a", 0.1373, 0, 0.4731], ["P", "2a", 0.3543, 0, 0.0051], ["P", "2a", 0.6469, 0, 0.9861], ["P", "2a", 0.8482, 0, 0.5329]], "relaxed_in": "r²SCAN", "starting_structure": "a calculated one, made by putting other elements into a structure from the Materials Project or the Crystallography Open Database and relaxing it with the learned potential PET-OMat"}, "ground_state": {"method": "r²SCAN", "program": "dft", "energy_above_hull_meV_per_atom": 10, "magnetic_order": "none"}, "notes_on_the_results": {"notes": ["r²SCAN's gap with the coupling, 0.46 eV, is well under HSE06's with spin–orbit coupling, 0.88, which can make the spin splittings many times too large.", "Without the coupling, neither edge is a threefold level that lies clear of the other bands, so no split-off energy is given.", "Spins at the valence edge: the band's two branches lie within 1 meV of each other. Near Γ they have no splitting that is linear in k, or one with a coefficient under 0.05 eV Å. The fit gives about 0.026, which is too small to be resolved here.", "Spins at the conduction edge: the band's two branches lie within 1 meV of each other. Near Γ they part by 2αk, with a linear coefficient α of 0.12 eV Å along [0 1 0], 0.10 along [0 0 1], and next to nothing at right angles to both. The spins circle round the point at right angles to k, in Rashba's pattern. Their component along any one axis makes up at most 59% of their squared length, with each direction of k weighted by its splitting squared. Rashba's pattern makes up 88% of the spins' squared length, with the same weights.", "The remaining notes are on the crystal's structure and ground state.", "In r²SCAN, a gap as narrow as this crystal's is often half the real one, or less."]}, "run_times": {"this_property": ["r²SCAN+SOC single point with band energies (10 atoms, 64 k-points, with a search for the band edges over many further k-points): 29 s on 16 vCPUs (Intel Xeon)."]}}